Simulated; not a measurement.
{"formula": "ZrVO4", "space_group": "I4_1/a", "property": "surface energy and band edges", "of": {"face": "(1 0 1)", "termination": "ZrO, with O at 0.30 Å beneath it as cut"}, "method": {"name": "r²SCAN+U (U = 1 eV on V) on a slab, with HSE06 for the band edges that are marked so", "program": "dft", "known_error": "Magnets with a gap are untested, and on ten faces of other crystals ionisation energies were on average 0.8 eV too low in r²SCAN and 0.4 eV off in HSE06, and up to 1.7 and 1.1 too low. No slab in those tests had a U."}, "notes": ["The slab was started in the crystal's magnetic order, and no other was tried at the face.", "The band edges are the crystal's own, and leave out the face's states in the gap.", "The moments are sizes, for each element's outermost atoms, however deep those lie. Each is within a sphere whose radius is about 0.4 of its atom's shortest bond, so a change in that bond at the face changes the value by that alone.", "The cut breaks 20.9 Zr–O (2.14 to 2.28 Å) bonds per nm², for the two new faces together.", "The slab is bare and stoichiometric. A learned potential (PET-OMat) chose its cut and starting positions, from which r²SCAN+U relaxed it, with its middle held. A reconstruction may have been missed.", "The remaining notes are on the crystal's structure and ground state.", "r²SCAN+U can choose the wrong magnetic order, or give one to a crystal that really has none.", "A U can give moments to a compound with one d electron that really has none, as it does the metal SrVO₃, and VO₂, whose ions really pair."], "caution": "Some of these results are doubtful; see the notes after them.", "structure": {"origin_choice": 2, "cell": {"a": 4.93, "c": 10.532}, "sites": [["Zr", "4a", 0, 0.25, 0.125], ["V", "4b", 0, 0.25, 0.625], ["O", "16f", 0.1773, 0.0194, 0.2927]], "relaxed_in": "r²SCAN+U (U = 1 eV on V)", "starting_structure": "a calculated one from the Alexandria database", "slab": {"atoms": 60, "thickness_A": 22.3, "surface_cell": {"a": 4.93, "b": 6.32, "gamma": 113.0}}}, "values": {"surface_energy_J_per_m2": 1.36, "ionisation_energy_eV": 4.0, "electron_affinity_eV": 3.36, "ionisation_energy_hse06_eV": 4.89, "electron_affinity_hse06_eV": 2.73, "gap_at_face_eV": 0.46, "empty_surface_states_below_conduction_bottom_eV": 0.18, "tensile_surface_stress_averaged_over_directions_N_per_m": 3.0, "outer_atoms_move_out_from_slab_middle_A": {"Zr": -0.45, "O": 0.16}, "moment_within_spheres_of_topmost_atoms_μB": {"V": 0.77}, "their_moment_within_spheres_in_the_crystal_μB": {"V": 0.76}}, "ground_state": {"method": "r²SCAN+U", "program": "dft", "energy_above_hull_meV_per_atom": 29, "magnetic_order": "ferromagnetic", "kind_of_order_is_decided_in_this_method": false}, "notes_on_the_results": {"notes": ["Relaxed in a learned potential, the crystal itself gains a little by distorting, which may have lowered this surface energy by up to 0.13 J/m².", "In HSE06 the crystal and the slab may have their open shells in different states, so its band edges are less sure.", "In the slab's middle, the orbitals that have a U started from the crystal's own filling. Near its faces they went on from a thinner slab's, which had started from that too. The free atoms were slightly shaken. Some or all of the outer V ions ended in another filling than the crystal's. The outer ions' other fillings weren't searched, and one may lie lower.", "Another cut of this face, which the learned potential puts about as low or lower, wasn't calculated to the end or failed a check.", "The remaining notes are on the crystal's structure and ground state.", "Another structure of this formula, one from Alexandria in space group P2/c, lies 23 meV per atom below the crystal.", "The magnetic order is undecided, since the lowest states are too close to rank with confidence.", "The gap depends on the order: in r²SCAN+U and on the same k-points, another state, with opposed spins and no net moment, has a gap that is 0.26 eV wider."]}, "run_times": {"this_property": ["The learned potential PET-OMat, first guess at the structure, which DFT may not use (12 atoms): 10 s on 4 vCPUs (AMD EPYC).", "The learned potential PET-OMat, screening and relaxations of candidate slabs, 4 runs (at most 96 atoms): from 40 s (1 face) to 5.3 min (12 faces) on 16 vCPUs, summing to 11 min.", "r²SCAN+U relaxation in a fixed cell, 11 runs (spin-polarised): from 35 s (12 atoms, 240 k-points, 5 steps) to 8.2 min (60 atoms, 20 k-points, cell with vacuum, 8 steps) on 16 vCPUs, summing to 31 min.", "r²SCAN+U single point, 3 runs (12 atoms, spin-polarised): from 53 s (240 k-points) to 70 s (252 k-points) on 4 vCPUs (Intel Xeon), summing to 3.1 min.", "r²SCAN+U single point, 11 runs (spin-polarised, cell with vacuum): from 15 s (24 atoms, 16 k-points) to 1.8 min (72 atoms, 25 k-points) on 16 vCPUs, summing to 12 min.", "r²SCAN+U single point with band energies, 4 runs (spin-polarised, cell with vacuum): from 1.7 min (60 atoms, 30 k-points, bands at 29 k-points) to 7.4 min (72 atoms, 25 k-points, bands at 20 k-points) on 16 vCPUs, summing to 17 min.", "r²SCAN+U single point with band energies, 2 runs (12 atoms, bands at 1 k-point, spin-polarised): 15 s (75 k-points) and 17 s (147 k-points) on 4 vCPUs (Intel Xeon).", "HSE06 single point (12 atoms, 75 k-points, spin-polarised): 16 s on 16 vCPUs (Intel Xeon).", "HSE06 single point, 3 runs (spin-polarised, cell with vacuum): from 7.5 min (24 atoms, 16 k-points) to 2.3 h (48 atoms, 9 k-points) on 16 vCPUs, summing to 3.0 h.", "Together these used 68 vCPU-hours.", "These runs were for 4 cuts of its faces together."]}}